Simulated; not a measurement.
{"formula": "Ba2InSbSe5", "space_group": "Cmc2_1", "property": "relaxed structure and ground state", "method": {"name": "rVV10", "program": "VASP 6.6.1", "in_general": "The crystal is relaxed with density functional theory in VASP, a plane-wave PAW code, using rVV10, a nonlocal van der Waals functional, with spin. DFT starts from a learned potential's guess (PET-MAD or PET-OMat) where that lies near the starting structure, and from the starting structure too where the guess goes far. A few collinear magnetic orders are tried wherever a moment survives, and the relaxation keeps the starting symmetry unless such an order lowers it. All this is at 0 K, for perfectly ordered crystals, without zero-point energy, spin–orbit coupling or a Hubbard U. VASP gives the energies, forces and stresses, and our own optimiser moves the atoms and the cell, with the stress corrected for the finite cutoff."}, "structure": {"cell": {"a": 4.372, "b": 19.319, "c": 13.264}, "sites": [["Ba", "4a", 0, 0.1131, 0], ["Ba", "4a", 0, 0.1296, 0.3773], ["In", "4a", 0, 0.4402, 0.2405], ["Sb", "4a", 0, 0.2186, 0.6646], ["Se", "4a", 0, 0.0446, 0.6259], ["Se", "4a", 0, 0.2825, 0.0206], ["Se", "4a", 0, 0.3104, 0.322], ["Se", "4a", 0, 0.3564, 0.6861], ["Se", "4a", 0, 0.4956, 0.9134]], "relaxed_in": "rVV10", "starting_structure": "a measured one from the Crystallography Open Database", "before_relaxation": {"space_group": "Cmc2_1", "cell": {"a": 4.305, "b": 18.968, "c": 13.034}, "sites": [["Ba", "4a", 0, 0.1133, 0], ["Ba", "4a", 0, 0.128, 0.3789], ["In", "4a", 0, 0.4389, 0.238], ["Sb", "4a", 0, 0.2205, 0.6642], ["Se", "4a", 0, 0.0442, 0.6281], ["Se", "4a", 0, 0.2834, 0.0225], ["Se", "4a", 0, 0.3099, 0.3173], ["Se", "4a", 0, 0.3561, 0.6868], ["Se", "4a", 0, 0.4982, 0.9101]]}}, "values": {"volume_Å3_per_atom": 31.12, "density_g_per_cm3": 5.37, "formation_energy_eV_per_atom": -1.204, "band_gap_eV": 0.65, "least_direct_gap_eV": 0.96, "magnetic_order": "none"}, "measured": ["Measured at 153 K: a = 4.305 Å, b = 18.968 Å and c = 13.034 Å (Hao et al., Journal of Solid State Chemistry, 2012; COD 1562734). The relaxed volume is 5.3% larger. In the measured cell, the relaxed fractional coordinates put every atom within 0.07 Å of its measured place."], "notes_on_the_results": {"notes": ["Relaxed Ba₂InSbSe₅: space group Cmc2_1, 18 atoms in the primitive cell, 31.12 Å³ per atom, 5.37 g/cm³", "Neighbours: Ba1 and Ba2 have 8 Se at 3.28 to 3.68 Å. In has 4 Se (1 at 2.61, 2 at 2.68 and 1 at 2.73 Å) [InSe₄ tetrahedron, angles 95 to 117°]. Sb has 6 Se at 2.68 to 3.40 Å. Se1 has 2 In at 2.68 Å (109° apart), 1 Sb at 3.40 Å and 2 Ba at 3.47 and 3.68 Å. Se2 has 2 Sb at 2.90 Å (98° apart) and 3 Ba (1 at 3.28 and 2 at 3.36 Å). Se3 has 1 In at 2.73 Å, 2 Sb at 3.07 Å and 3 Ba (2 at 3.54 and 1 at 3.57 Å). Se4 has 1 Sb at 2.68 Å and 4 Ba (2 at 3.35 and 2 at 3.36 Å). Se5 has 1 In at 2.61 Å and 4 Ba (2 at 3.30 and 2 at 3.35 Å). The shortest In–Sb distance is 3.90 Å.", "Formation energy: −1.204 eV per atom, from bcc Ba (space group Im-3m), fcc In (space group Fm-3m, not its usual form), rhombohedral Sb (space group R-3m) and trigonal Se (space group P3_121).", "Magnetism: no moments survive from a start with parallel spins.", "Band gap (rVV10): 0.65 eV, indirect, from a point near k = (0.27, 0.97, 0) to Γ. The least direct gap is 0.96 eV, at Γ. Here k is in the reciprocal axes of the conventional cell."]}, "run_times": {"this_calculation": ["VASP, rVV10 single point, 2 runs (18 atoms): 3.0 min (40 k-points) and 4.0 min (10 k-points, spin-polarised, light settings) on 32 vCPUs.", "The learned potential PET-OMat, finite-difference Hessian to precondition DFT's relaxation (18 atoms): 15 s on 4 vCPUs (AMD EPYC).", "VASP, rVV10 relaxation (18 atoms, 20 k-points, 3 steps): 4.4 min on 32 vCPUs (AMD EPYC).", "VASP, rVV10 single point with band energies (18 atoms, 40 k-points, bands at 77 k-points): 16 min on 32 vCPUs (Intel Xeon).", "Together these used 15 vCPU-hours."]}}